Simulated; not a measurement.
{"material": "amorphous SiO₂/largely crystalline HfO₂ with an oxide layer of Gd", "family": "dipole layers between amorphous silica and largely crystalline hafnia", "design": {"dopant": "Gd", "codopant": null, "share": 50}, "added_cations_1e14_per_cm2": {"Gd": 7.26}, "method": "Learned potentials made this structure. NEP89 quenched the two films, and PET-MAD relaxed them, and then, with every mass set to 25 u, melted the middle of the stack at 5000 K, held it at 3200 K for 4.5 ps, cooled it to 1400 K in 9 ps and then to 100 K, and relaxed it. r²SCAN in VASP at 420 eV (PAW, Γ point, dipole correction) then relaxed it for up to 12 steps, towards 0.12 eV/Å. Atoms tagged 0 stayed where the potentials put them, and those tagged 2 moved as one body. A threshold shift is the vacuum step of a blank, which is the same stack with a layer of HfO₂, less this stack's. The learned potential is poor for open 4f shells, so it melted Y in place of Gd, and only the DFT relaxation tells the two apart. There Gd is trivalent, with its 4f electrons held in the core, so their levels are left out of the gap. Our DFT code has no PAW file of Eu, Gd or Yb with 4f in the core, so VASP calculated these cells. The undoped ones are our DFT code's.", "check_against_measurements": "This method missed its check: for six elements, differences between mean shifts were 0.32 V off, where 0.25 was allowed and predicting no change gives 0.44. That supports a large change's direction, and not its size. The other quantities are unchecked. Measured with Gd alone, in other stacks: about −0.35 V from a cap of unknown dose, though +0.11 V without the gate's silicon overlayer (Caraveo-Frescas et al., Applied Physics Letters, 2012).", "limits": "There is no silicon channel, gate metal or fixed charge, and the layer was put at the interface by hand. The potentials have no explicit long-range electrostatics. PET-MAD's energies favour large dipoles more than r²SCAN's do, so it probably exaggerates differences between layers. The slab's free faces can set its gap. The melt's height is fixed by an assumed volume for each oxide, which the added thickness mostly repeats.", "note": "This is one small glass. Its step scatters from glass to glass by 0.6 to 1.2 V, depending on the layer, so only the mean of many is a prediction. A state's shares are of its weight inside VASP's PAW spheres, and another division would give other shares.", "zero_of_the_shifts": "The blank only adds HfO₂ to HfO₂, which should shift nothing, yet its vacuum step lies 0.26 ± 0.05 V from that of the stack with no layer, for an unknown cause. So the zero of these shifts is unsure by about that much, and those from the blank were mostly more negative than the measured ones.", "threshold_shift_of_all_cells_V": {"mean": -0.396, "standard_error": 0.07, "cells": 127, "mean_from_the_stack_with_no_layer": -0.132}, "r2SCAN": {"vacuum_step_hafnia_less_silica_eV": -1.854, "slab_gap_eV": 3.486, "highest_filled_state_shares": {"O": 0.92, "Si": 0.0, "Hf": 0.07, "Gd": 0.01}, "lowest_empty_state_shares": {"O": 0.15, "Si": 0.0, "Hf": 0.85, "Gd": 0.0}, "threshold_shift_V": 0.179, "largest_force_left_eV_per_angstrom": 0.162, "dopants": {"Gd": {"effective_coordination_number": 5.36, "oxygen_bond_angstrom": 2.285, "share_of_its_oxygens_on_Si": 0.45, "share_of_its_oxygens_on_Hf": 0.59}}, "Si_O_Si_bridges": 42, "oxygens_on_one_Si": 12, "O_O_bonds": 0}, "structure_from_the_learned_potentials": {"cell_angstrom": [10.5, 10.5, 30.0], "elements": "O O O Si O O O Si Si Si O O O O Si O O O O O O O O O O Si Si O O O Si Si O Si O O Si O O O Si Si Si O Si O O Si O O O O O O O O Si O Si O O Si Si O Si O Si Si O Si O O O Hf O O Hf O O Hf O O O Hf O O Hf Hf Hf O O Hf Hf O O O Hf Hf O O O O O O O Hf O Hf Hf Hf O O O O O O O Hf O O Hf O O Hf O Hf O O O Hf Hf O Hf O O O O O O O O Hf Hf O O Gd Gd Gd Gd O O O O O Gd Gd O Gd O Gd O O O O", "tags": "10011101101011011000001010011010111000100000101001110010001011000011011122122111111212222111221121222212211112121222111122112111111121211222212111111111111111111111", "positions_angstrom": [[7.162, 3.924, 15.117], [8.244, 7.063, 5.459], [1.873, 1.411, 7.278], [3.037, 5.325, 11.602], [2.098, 4.574, 12.663], [2.358, 6.149, 10.415], [1.326, 9.439, 7.547], [7.678, 6.215, 11.366], [0.148, 3.053, 9.682], [7.905, 9.722, 8.754], [9.106, 5.801, 12.046], [9.821, 8.393, 6.737], [8.873, 9.923, 14.835], [9.014, 1.112, 12.81], [4.308, 3.884, 6.667], [0.674, 10.276, 11.771], [3.848, 4.032, 10.903], [9.495, 9.501, 9.084], [7.973, 9.884, 5.543], [5.726, 4.216, 5.944], [7.394, 2.097, 5.811], [3.8, 10.243, 7.772], [0.187, 6.922, 13.956], [7.485, 3.846, 7.86], [7.501, 5.753, 9.806], [7.238, 3.66, 6.248], [0.405, 1.994, 7.027], [1.767, 3.405, 9.507], [8.227, 6.521, 14.637], [1.698, 5.361, 8.014], [4.112, 7.951, 12.765], [2.68, 9.256, 8.395], [0.993, 1.646, 13.521], [2.273, 9.984, 11.525], [0.077, 2.282, 11.089], [7.784, 0.582, 7.873], [1.443, 4.853, 6.483], [3.001, 4.612, 5.973], [7.346, 4.28, 17.885], [8.394, 4.509, 5.469], [8.338, 4.94, 8.718], [3.43, 1.327, 7.668], [1.965, 6.646, 8.953], [0.536, 7.417, 9.01], [6.73, 9.075, 11.489], [4.382, 4.26, 8.271], [9.572, 4.26, 9.609], [0.031, 8.687, 8.14], [7.431, 8.528, 7.716], [2.426, 9.604, 9.95], [3.174, 0.737, 11.929], [5.206, 8.556, 11.724], [0.649, 3.451, 6.39], [0.347, 5.81, 5.68], [6.961, 9.853, 10.064], [4.195, 2.248, 6.58], [9.213, 5.822, 5.995], [9.158, 5.789, 7.622], [6.135, 2.695, 14.885], [9.852, 1.128, 6.147], [4.524, 7.864, 14.337], [0.04, 1.189, 12.294], [8.248, 0.815, 6.32], [3.086, 7.684, 8.334], [8.273, 8.459, 6.3], [10.147, 2.132, 8.423], [7.999, 0.306, 13.801], [3.425, 3.455, 9.42], [3.798, 1.894, 9.14], [9.4, 5.931, 13.625], [2.704, 8.688, 12.45], [7.735, 7.832, 11.364], [9.186, 1.056, 22.265], [5.263, 9.893, 22.966], [5.046, 9.552, 20.743], [3.989, 2.75, 24.164], [5.462, 6.213, 22.654], [0.155, 6.117, 16.651], [9.56, 7.948, 21.889], [3.531, 4.355, 20.069], [2.451, 2.482, 20.044], [10.487, 9.986, 20.302], [10.456, 0.807, 18.244], [2.882, 7.776, 23.91], [7.697, 5.723, 19.786], [1.094, 4.426, 22.471], [5.356, 2.68, 22.623], [7.816, 1.013, 23.802], [0.425, 6.422, 22.453], [5.235, 2.54, 16.288], [7.503, 0.498, 18.277], [8.918, 0.796, 19.716], [2.642, 4.429, 23.773], [3.443, 9.731, 24.359], [9.051, 3.966, 22.057], [7.189, 7.123, 21.64], [0.024, 2.624, 22.73], [3.735, 0.894, 20.158], [6.062, 8.162, 23.455], [6.911, 6.001, 24.151], [3.848, 4.333, 22.128], [6.377, 4.399, 22.247], [4.9, 6.119, 20.231], [8.776, 9.534, 23.764], [1.188, 8.371, 23.001], [0.824, 6.108, 18.656], [4.77, 8.125, 18.424], [6.276, 9.542, 19.06], [8.812, 4.124, 20.066], [8.037, 7.635, 23.325], [4.709, 4.272, 18.377], [9.185, 2.683, 24.283], [5.071, 3.251, 13.796], [1.511, 2.759, 24.336], [1.613, 6.185, 24.215], [1.166, 0.767, 22.795], [7.913, 9.56, 20.363], [8.566, 7.514, 20.084], [4.961, 2.634, 20.464], [2.237, 7.632, 18.247], [10.274, 9.863, 22.202], [3.916, 7.803, 22.252], [10.123, 7.93, 18.638], [3.461, 3.529, 16.739], [6.2, 0.07, 24.541], [6.171, 5.924, 18.423], [0.004, 2.89, 16.572], [7.261, 7.806, 18.504], [7.759, 2.451, 19.973], [3.576, 7.831, 20.031], [0.872, 2.692, 18.584], [10.168, 6.008, 20.468], [7.948, 4.327, 23.649], [10.314, 2.466, 20.366], [6.479, 0.952, 22.237], [2.288, 6.195, 20.408], [5.716, 6.358, 16.521], [6.71, 2.766, 24.132], [9.341, 6.059, 23.661], [3.866, 0.954, 22.288], [4.067, 6.041, 24.173], [0.958, 9.438, 18.476], [2.742, 1.15, 23.934], [2.408, 1.901, 17.407], [7.056, 9.954, 12.792], [8.996, 4.43, 16.368], [9.85, 8.121, 15.602], [3.867, 7.464, 16.452], [6.042, 5.69, 14.321], [6.97, 1.336, 14.569], [3.166, 5.454, 16.0], [6.524, 5.664, 12.291], [0.974, 9.506, 16.437], [9.855, 4.504, 14.261], [6.197, 2.418, 18.425], [1.397, 5.086, 14.729], [2.145, 4.438, 18.376], [3.121, 2.566, 12.961], [2.551, 9.72, 19.775], [0.978, 1.267, 15.695], [3.948, 6.332, 12.463], [10.078, 4.355, 18.54], [4.896, 0.583, 18.608], [2.476, 3.041, 15.058]]}, "structure_after_r2SCAN": {"cell_angstrom": [10.5, 10.5, 30.0], "elements": "O O O Si O O O Si Si Si O O O O Si O O O O O O O O O O Si Si O O O Si Si O Si O O Si O O O Si Si Si O Si O O Si O O O O O O O O Si O Si O O Si Si O Si O Si Si O Si O O O Hf O O Hf O O Hf O O O Hf O O Hf Hf Hf O O Hf Hf O O O Hf Hf O O O O O O O Hf O Hf Hf Hf O O O O O O O Hf O O Hf O O Hf O Hf O O O Hf Hf O Hf O O O O O O O O Hf Hf O O Gd Gd Gd Gd O O O O O Gd Gd O Gd O Gd O O O O", "tags": "10011101101011011000001010011010111000100000101001110010001011000011011122122111111212222111221121222212211112121222111122112111111121211222212111111111111111111111", "positions_angstrom": [[7.228, 3.892, 15.093], [8.244, 7.063, 5.459], [1.873, 1.411, 7.278], [3.085, 5.335, 11.569], [2.143, 4.585, 12.621], [2.373, 6.156, 10.409], [1.326, 9.439, 7.547], [7.734, 6.241, 11.348], [0.149, 3.058, 9.675], [7.905, 9.722, 8.754], [9.17, 5.837, 12.017], [9.821, 8.393, 6.737], [8.971, 9.942, 14.854], [9.064, 1.128, 12.834], [4.308, 3.884, 6.667], [0.716, 10.282, 11.802], [3.886, 4.04, 10.876], [9.495, 9.501, 9.084], [7.973, 9.884, 5.543], [5.726, 4.216, 5.944], [7.394, 2.097, 5.811], [3.8, 10.243, 7.772], [0.238, 6.945, 13.948], [7.485, 3.846, 7.86], [7.523, 5.781, 9.798], [7.238, 3.66, 6.248], [0.405, 1.994, 7.027], [1.773, 3.411, 9.519], [8.289, 6.494, 14.633], [1.698, 5.361, 8.014], [4.162, 7.95, 12.724], [2.68, 9.256, 8.395], [1.055, 1.696, 13.486], [2.302, 9.966, 11.52], [0.079, 2.268, 11.069], [7.784, 0.582, 7.873], [1.443, 4.853, 6.483], [3.001, 4.612, 5.973], [7.424, 4.25, 17.868], [8.394, 4.509, 5.469], [8.338, 4.94, 8.718], [3.43, 1.327, 7.668], [1.965, 6.646, 8.953], [0.536, 7.417, 9.01], [6.782, 9.093, 11.491], [4.382, 4.26, 8.271], [9.573, 4.261, 9.606], [0.031, 8.687, 8.14], [7.431, 8.528, 7.716], [2.419, 9.613, 9.944], [3.256, 0.676, 11.934], [5.255, 8.582, 11.709], [0.649, 3.451, 6.39], [0.347, 5.81, 5.68], [6.988, 9.881, 10.077], [4.195, 2.248, 6.58], [9.213, 5.822, 5.995], [9.158, 5.789, 7.622], [6.204, 2.668, 14.851], [9.852, 1.128, 6.147], [4.552, 7.876, 14.297], [0.08, 1.206, 12.29], [8.248, 0.815, 6.32], [3.086, 7.684, 8.334], [8.273, 8.459, 6.3], [10.147, 2.132, 8.423], [8.073, 0.292, 13.814], [3.428, 3.455, 9.406], [3.798, 1.894, 9.14], [9.461, 5.946, 13.596], [2.736, 8.646, 12.406], [7.787, 7.856, 11.355], [9.208, 1.016, 22.175], [5.285, 9.853, 22.876], [5.1, 9.513, 20.693], [4.011, 2.71, 24.074], [5.484, 6.173, 22.563], [0.297, 6.058, 16.608], [9.587, 7.91, 21.818], [3.577, 4.321, 19.998], [2.518, 2.454, 19.96], [10.528, 9.897, 20.218], [10.564, 0.754, 18.182], [2.904, 7.736, 23.82], [7.776, 5.688, 19.735], [1.116, 4.386, 22.38], [5.378, 2.64, 22.533], [7.838, 0.973, 23.712], [0.447, 6.382, 22.363], [5.283, 2.523, 16.234], [7.587, 0.428, 18.204], [8.992, 0.746, 19.624], [2.664, 4.389, 23.683], [3.465, 9.691, 24.268], [9.073, 3.918, 21.971], [7.218, 7.09, 21.552], [0.046, 2.584, 22.64], [3.784, 0.857, 20.09], [6.084, 8.121, 23.365], [6.933, 5.961, 24.061], [3.87, 4.293, 22.038], [6.399, 4.359, 22.156], [4.95, 6.087, 20.169], [8.798, 9.494, 23.674], [1.21, 8.331, 22.91], [0.894, 6.062, 18.611], [4.827, 8.126, 18.407], [6.341, 9.5, 19.024], [8.871, 4.08, 19.982], [8.059, 7.595, 23.235], [4.774, 4.245, 18.328], [9.207, 2.643, 24.193], [5.157, 3.233, 13.754], [1.533, 2.719, 24.246], [1.635, 6.144, 24.124], [1.188, 0.727, 22.705], [7.978, 9.534, 20.305], [8.626, 7.476, 20.015], [5.01, 2.583, 20.394], [2.299, 7.589, 18.246], [10.296, 9.823, 22.112], [3.938, 7.763, 22.162], [10.17, 7.878, 18.519], [3.536, 3.524, 16.69], [6.222, 0.03, 24.451], [6.237, 5.872, 18.394], [0.066, 2.836, 16.534], [7.308, 7.763, 18.472], [7.858, 2.39, 19.888], [3.636, 7.798, 19.987], [0.947, 2.654, 18.517], [10.222, 5.989, 20.393], [7.97, 4.287, 23.559], [10.384, 2.421, 20.292], [6.501, 0.912, 22.147], [2.344, 6.132, 20.346], [5.797, 6.37, 16.524], [6.732, 2.726, 24.042], [9.363, 6.019, 23.571], [3.888, 0.914, 22.198], [4.089, 6.001, 24.082], [1.036, 9.374, 18.442], [2.764, 1.109, 23.844], [2.5, 1.883, 17.357], [7.134, 9.934, 12.811], [9.075, 4.408, 16.32], [9.898, 8.096, 15.644], [3.93, 7.503, 16.422], [6.049, 5.656, 14.309], [7.026, 1.297, 14.586], [3.341, 5.434, 15.923], [6.594, 5.679, 12.284], [1.12, 9.434, 16.419], [9.924, 4.506, 14.2], [6.256, 2.365, 18.377], [1.488, 5.083, 14.695], [2.217, 4.41, 18.29], [3.2, 2.556, 12.896], [2.611, 9.689, 19.738], [1.055, 1.189, 15.656], [4.025, 6.33, 12.413], [10.169, 4.322, 18.496], [4.957, 0.512, 18.563], [2.56, 3.031, 15.025]]}, "run_times": ["melt and quench of 2 cells with the learned potential PET-MAD, 64 runs (164 atoms): 2,354 to 4,982 s each on 4 vCPUs (AMD EPYC, Intel Xeon).", "r²SCAN relaxation in VASP, 128 runs (164 atoms): 1,077 to 14,718 s each on 16 vCPUs (AMD EPYC, Intel Xeon).", "HSE06 single point in VASP, 4 runs (164 atoms): 1,086 to 1,858 s each on 16 vCPUs (AMD EPYC)."]}